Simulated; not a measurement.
{"formula": "CuSiO3·H2O", "space_group": "R-3", "property": "relaxed structure and formation energy", "method": {"name": "r²SCAN", "program": "dft", "known_error": "On oxides and halides in our tests, it missed measured formation enthalpies by 0.07 eV per atom and volumes by 1% on average. Its competing phases and elements may have used any of our builds. Put on one zero, their energies agreed within 0.13 meV per atom in nine of ten, but about one magnetic run in fifty ended in another state."}, "notes": ["The hull is built from a list of measured and predicted phases of these elements, in the same method. Most of those were relaxed by a learned potential and then loosely by DFT, which in a few left the potential's cell as it was.", "In our tests the cohesive energies of 22 transition metals missed by 0.4 eV per atom on average, and a compound carries its elements' errors in proportion.", "The formation energy leaves out zero-point energy, which matters with so much hydrogen.", "A label such as H1 counts that element's sites, in the structure's order.", "Our list of phases has no other structure of this formula, so none was compared.", "Its gap is called direct or indirect in the zone of the magnetic cell, which is twice as large as the crystal's primitive cell and folds its bands.", "r²SCAN can choose the wrong magnetic order, or give one to a crystal that really has none."], "caution": "Some of these results are doubtful; see the notes after them.", "structure": {"cell": {"a": 14.58, "c": 7.756}, "sites": [["Cu", "18f", 0.0033, 0.406, 0.4357], ["H", "18f", 0.0279, 0.1521, 0.9547], ["H", "18f", 0.0615, 0.887, 0.1914], ["Si", "18f", 0.0415, 0.8243, 0.5414], ["O", "18f", 0.0189, 0.7191, 0.4357], ["O", "18f", 0.0443, 0.8626, 0.0726], ["O", "18f", 0.0656, 0.5584, 0.3821], ["O", "18f", 0.0716, 0.1806, 0.4166]], "relaxed_in": "r²SCAN", "before_relaxation": {"source": "a measured one from the Crystallography Open Database", "space_group": "R-3", "cell": {"a": 14.566, "c": 7.778}, "sites": [["Cu", "18f", 0.0039, 0.4065, 0.437], ["H", "18f", 0.04, 0.146, 0.941], ["H", "18f", 0.053, 0.891, 0.18], ["Si", "18f", 0.0418, 0.8244, 0.5413], ["O", "18f", 0.0188, 0.7193, 0.4359], ["O", "18f", 0.0398, 0.8578, 0.0785], ["O", "18f", 0.0656, 0.5588, 0.3806], ["O", "18f", 0.0715, 0.1809, 0.4173]]}}, "values": {"formation_energy_eV_per_atom": -1.695, "energy_above_hull_meV_per_atom": 22, "cohesive_energy_eV_per_atom": 4.77, "band_gap_eV": 1.84, "gap_is_direct": true, "least_direct_gap_eV": 1.84, "density_g_per_cm3": 3.3, "volume_Å3_per_atom": 9.92, "magnetic_order": "antiferromagnetic", "kind_of_order_is_decided_in_this_method": true, "net_moment_μB_per_formula_unit": 0.0, "dimensions_of_bonding": 3, "is_polar": false, "nearest_neighbours_Å": {"H–O": 0.97, "Si–O": 1.61, "Cu–O": 1.94}, "neighbours": {"Cu": "5 O (4 at 1.94 to 1.98 and 1 at 2.49 Å) [1 more O at 2.74 Å]", "H1": "1 O at 0.99 Å, facing 1 O at 1.70 Å (O–H···O 159°)", "H2": "1 O at 0.97 Å, facing 1 O at 1.86 Å (O–H···O 172°)", "Si": "4 O (1 at 1.61, 1 at 1.62 and 2 at 1.65 Å) [SiO₄ tetrahedron, angles 106 to 113°]", "O1 and O3": "1 Si at 1.61 to 1.62 Å and 2 Cu at 1.94 to 1.98 Å", "O2": "2 H at 0.97 and 0.99 Å (110° apart) and 1 Cu at 2.49 Å", "O4": "2 Si at 1.65 Å (130° apart)"}, "shortest_distances_of_other_pairs_Å": {"Cu–Cu": 2.96, "Si–Si": 2.98, "Cu–Si": 3.09}, "lowest_mixture_of_other_formulas": [{"formula": "H2O", "space_group": "Cmc2_1", "share_of_atoms": 0.375, "formation_energy_eV_per_atom": -1.045, "structure_is_from": "the Materials Project"}, {"formula": "SiO2", "space_group": "P3_221", "share_of_atoms": 0.375, "formation_energy_eV_per_atom": -3.021, "structure_is_from": "the Materials Project"}, {"formula": "CuO", "space_group": "C2/c", "share_of_atoms": 0.25, "formation_energy_eV_per_atom": -0.771, "structure_is_from": "the Materials Project"}], "energy_above_that_mixture_meV_per_atom": 22}, "measured": ["Measured at an unlisted temperature: a = 14.566 Å and c = 7.778 Å (Ribbe et al., American Mineralogist 62, 807, 1977; COD 9000576). The relaxed volume is 0.1% smaller. In the measured cell, the relaxed fractional coordinates put every atom but H within 0.09 Å of its measured place, and every H within 0.26 Å. A measured place of H is often rough, above all where it was found with X-rays, which hardly see H and put it too near the atom that it is bonded to.", "Measured: band gap 3.8 eV (rhombohedral dioptase, hexahydrate, powder, 300 K, UV-VIS reflectance).", "Measured: density 3.3 g/cm³ (dioptase).", "Measured: density 3.3 g/cm³ (dioptase, natural mineral, specific gravity).", "Measured: density 3.32 g/cm³ (dioptase, printed as specific gravity).", "Measured: formation enthalpy -324.8 kcal/mol for CuSiO3(H2O) (dioptase).", "Measured: volume 9.99 Å³/atom (diffraction).", "Measured: volume 9.34 Å³/atom (diffraction)."], "notes_on_the_results": {"notes": ["DFT reaches this structure both by itself and after a learned potential has taken the relaxation's first steps. No distortion of lower symmetry was looked for, except any that an order of spins or orbitals brings, so the crystal may be unstable against one.", "Its formula gives only the ratio of its atoms. Judged by their distances, some form Si6O18 groups.", "Through its 5 O, Cu shares an edge with 1 Cu, and corners with 2 Cu (Cu–O–Cu 108°) and 4 Si. Through its 4 O, Si shares corners with 4 Cu and 2 Si (Si–O–Si 130°).", "The formation energy is relative to fcc Cu, H₂ molecules, diamond Si and O₂ molecules.", "The relaxed crystal is itself among the listed phases, one from the Materials Project, and the Materials Project or the COD lists a sample in its space group.", "Without a U, the gap in r²SCAN of a compound with moments on an open d shell can be several times too narrow."]}, "run_times": {"relaxation_and_ground_state": ["The learned potential PET-MAD, first guess at the structure, which DFT may not use (48 atoms): 19 s on 4 vCPUs (Intel Xeon).", "r²SCAN single point, 10 runs (48 atoms, 3×3×3 k-mesh, spin-polarised): from 6 s to 36 s (both of those: light settings) on 16 vCPUs, summing to 3.4 min.", "r²SCAN single point (48 atoms, 3×3×3 k-mesh, light settings): 17 s on 4 vCPUs (Intel Xeon).", "r²SCAN relaxation, 7 runs (spin-polarised): from 21 s (48 atoms, 3×3×3 k-mesh, 7 steps) to 94 s (48 atoms, 3×3×3 k-mesh, 6 steps) on 16 vCPUs, summing to 5.4 min.", "r²SCAN single point, 6 runs (spin-polarised, light settings): from 10 s (48 atoms, 32 k-points) to 32 s (96 atoms, 16 k-points) on 16 vCPUs (AMD EPYC), summing to 2.1 min.", "r²SCAN single point with band energies, 2 runs (96 atoms, 54 k-points, spin-polarised): 45 s (bands at 6 k-points) and 2.1 min (bands at 28 k-points) on 16 vCPUs (Intel Xeon).", "Together these used 3.7 vCPU-hours."]}}